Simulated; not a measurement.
{"formula": "V0.25Ti0.75O2", "space_group": "Pnma", "property": "random alloy", "of": {"alloy": "V1-xTixO2", "x": 0.75}, "method": {"name": "r²SCAN+U (U = 1.4 eV on Ti and 1 eV on V) on a special quasirandom cell of 60 atoms, at 0 K and without the entropy of mixing; the gap is HSE06's without spin–orbit coupling, from that cell's highest filled level to its lowest empty one", "program": "The DFT code, and icet 4.0 for the arrangement", "known_error": "In our tests on seven magnetic oxides of Ti or V, HSE06's gap was 0.9 to 2.2 eV wider than the measured one."}, "notes": ["The gap is that of one small arrangement, whose outermost levels may lie on a few atoms, so it can differ in a larger cell.", "HSE06 can hold up the moments of an open d shell, and open a false gap in a compound that is really a metal, or make a real gap far too wide.", "r²SCAN+U can choose the wrong magnetic order for an end member, or give one to a crystal that really has none.", "The distances are means over each shared site's 6 nearest atoms.", "The formation energy is relative to Ti's fitted energy, V's fitted energy and O₂'s fitted energy.", "The TiO₂ on the hull lies 8 meV per atom below its usual form, which is in space group P4_2/mnm (COD 9001681)."], "caution": "Some of these results are doubtful; see the notes after them.", "values": {"band_gap_eV": 2.6, "mixing_energy_meV_per_atom": 2.8, "interaction_parameter_eV_per_shared_site": 0.045, "formation_energy_eV_per_atom": -3.026, "net_spin_moment_μB_per_atom": 0.08, "mean_sizes_of_spin_moments_in_atomic_spheres_μB": {"V": 0.77}, "density_g_per_cm3": 3.96, "volume_Å3_per_atom": 11.28, "volume_above_vegards_law_percent": 0.4, "mean_nearest_neighbour_distances_Å": {"V–O": 1.94, "Ti–O": 1.97}}, "structure": {"cell": {"a": 9.384, "b": 2.969, "c": 4.858}, "sites": [[{"V": 0.25, "Ti": 0.75}, "4c", 0.1368, 0.25, 0.0739], ["O", "4c", 0.2667, 0.25, 0.3656], ["O", "4c", 0.4725, 0.25, 0.705]], "relaxed_in": "r²SCAN+U", "starting_structure": "one between the relaxed VO2 and TiO2, both begun in the structure of VO2, which is a measured one from the Crystallography Open Database"}, "ground_state": {"method": "r²SCAN+U", "program": "dft", "energy_above_hull_meV_per_atom": 66}, "notes_on_the_results": {"notes": ["Among measured and predicted phases the hull is of TiO2 (I4_1/amd) and VO2 (P2_1/c), and lies 63 meV per atom below the end members in this structure, from which the mixing energy is taken.", "The cell's spins were started in the ferromagnetic order that was found for VO2, with its ions' orbitals filled as in the end members. No other start was tried, so a lower state may exist, and a real alloy's spins may be disordered. The mixing energy is taken from each end member's own lowest state, which for TiO2 has no moments.", "A U can give moments to a compound with one d electron that really has none, as it does the metal SrVO₃, and VO₂, whose ions really pair. An end member here has similarly small moments, so the alloy's values may share that doubt.", "The structure is the supercell's average, in VO2's symmetry, and the atoms lie up to 0.09 Å from its sites. A learned potential took the relaxation's first steps, and DFT finished it.", "Another structure of this formula, one from the Materials Project in space group P6_3mc, lies 58 meV per atom above the crystal."]}, "run_times": {"this_property": ["r²SCAN+U single point, 29 runs (12 atoms): from 8 s (36 k-points, spin-polarised, light settings) to 39 s (216 k-points, spin-polarised, light settings) on 4 vCPUs (AMD EPYC), summing to 8.5 min.", "r²SCAN+U single point, 23 runs (spin-polarised): from 7 s (24 atoms, 80 k-points, light settings) to 11 min (60 atoms, 140 k-points) on 16 vCPUs (AMD EPYC), summing to 17 min.", "r²SCAN+U search for the lowest filling of the orbitals, 4 runs (12 atoms, 30 k-points, spin-polarised, light settings): 10 s to 2.8 min each on 4 vCPUs (AMD EPYC), summing to 3.8 min.", "r²SCAN+U relaxation, 5 runs (spin-polarised): from 15 s (12 atoms, 140 k-points, 10 steps) to 5.3 min (60 atoms, 60 k-points, 3 steps) on 16 vCPUs (AMD EPYC), summing to 7.4 min.", "r²SCAN+U relaxation (12 atoms, 64 k-points, 6 steps): 11 s on 4 vCPUs (AMD EPYC).", "r²SCAN+U single point with band energies, 9 runs: from 7 s (12 atoms, 270 k-points, bands at 99 k-points) to 22 min (60 atoms, 140 k-points, bands at 78 k-points, spin-polarised) on 16 vCPUs, summing to 36 min.", "r²SCAN+U single point with band energies, 2 runs (12 atoms, 270 k-points): 10 s (bands at 7 k-points) and 11 s (bands at 12 k-points) on 4 vCPUs (AMD EPYC).", "The learned potential PET-MAD, first guess at the structure, which DFT may not use (12 atoms): 11 s on 4 vCPUs (AMD EPYC).", "The learned potential PET-OMat, relaxations of the shaken end members, with the choice of their supercell (60 atoms): 34 s on 4 vCPUs (AMD EPYC).", "icet and the learned potential PET-OMat, search for a special quasirandom structure, and its relaxation to start DFT from (60 atoms): 43 s on 4 vCPUs (AMD EPYC).", "r²SCAN+U relaxation, unconverged, 3 runs (60 atoms, 60 k-points, spin-polarised, 6 steps): 18 to 26 min each on 16 vCPUs (AMD EPYC), summing to 68 min.", "HSE06 single point with band energies (60 atoms, 12 k-points, bands at 2 k-points, spin-polarised): 4.7 min on 32 vCPUs (AMD EPYC).", "Together these used 38 vCPU-hours.", "Its runs, timed or not, include those on its pure end members."]}}